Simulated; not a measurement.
{"formula": "Sr17Ta10S42", "space_group": "P1", "property": "effective masses", "method": {"name": "r²SCAN+rVV10 without spin–orbit coupling or phonons, as the bare bands' conductivity masses, averaged over each edge's carriers at 300 K", "program": "The DFT code and BoltzTraP2 26.3.1"}, "notes": ["A carrier's mass is the harmonic mean over directions.", "The distance to the next band is the least at one k-point, among the states within 0.1 eV of the edge.", "A density-of-states mass gives the effective density of states at 300 K, and can lie under the conductivity mass where a band isn't parabolic.", "Spin–orbit coupling on its heavy atoms can change the masses markedly.", "Values are capped at 50 mₑ. A heavier mass is only rough, and the interpolation's noise can make it far too light.", "The calculated cell is nearly 3 copies of a smaller one. That folds the bands, so the next band can be the same one, brought from another wavevector.", "The remaining notes are on the crystal's structure and ground state.", "The gap in r²SCAN+rVV10 is typically 20 to 30% too narrow, by our tests."], "caution": "Some of these results are doubtful; see the notes after them.", "values": {"electron_mass_mₑ": 13, "electron_masses_by_direction_mₑ": {"at 5° from [111]": 5.6, "at 10° from [01−1]": 23, "at 21° from [10−1]": "over 50"}, "electron_density_of_states_mass_mₑ": 7.1, "effective_density_of_conduction_states_at_300_K_per_cm3": 4.8e+20, "distance_to_the_next_conduction_band_eV": 0.01, "hole_mass_mₑ": 23, "hole_masses_by_direction_mₑ": {"at 9° from [1−10]": 12, "at 23° from [11−1]": 29, "at 10° from [111]": "over 50"}, "hole_density_of_states_mass_mₑ": 6.1, "effective_density_of_valence_states_at_300_K_per_cm3": 3.8e+20, "distance_to_the_next_valence_band_eV": 0.06}, "structure": {"cell": {"a": 12.15, "b": 12.211, "c": 12.19, "alpha": 96.24, "beta": 96.29, "gamma": 96.3}, "sites": [["Sr", "1a", 0, 0, 0], ["Sr", "1a", -0.0004, 0.1472, 0.3912], ["Sr", "1a", 0.0325, 0.6678, 0.8065], ["Sr", "1a", 0.2208, 0.6324, 0.1474], ["Sr", "1a", 0.2343, 0.7803, 0.5255], ["Sr", "1a", 0.3191, 0.4637, 0.7044], ["Sr", "1a", 0.3218, 0.3352, 0.3377], ["Sr", "1a", 0.3697, 0.0156, 0.1539], ["Sr", "1a", 0.5313, 0.4501, 0.0568], ["Sr", "1a", 0.5344, 0.0983, 0.8388], ["Sr", "1a", 0.5585, 0.966, 0.4731], ["Sr", "1a", 0.6568, 0.8088, 0.0425], ["Sr", "1a", 0.6701, 0.6832, 0.6856], ["Sr", "1a", 0.6832, 0.3239, 0.4737], ["Sr", "1a", 0.8537, 0.7736, 0.372], ["Sr", "1a", 0.8911, 0.4304, 0.1799], ["Sr", "1a", 0.903, 0.3027, 0.821], ["Ta", "1a", 0.1176, 0.8948, 0.2675], ["Ta", "1a", 0.1743, 0.2752, 0.9843], ["Ta", "1a", 0.2958, 0.0833, 0.4698], ["Ta", "1a", 0.3357, 0.773, 0.8271], ["Ta", "1a", 0.4965, 0.6135, 0.3268], ["Ta", "1a", 0.6178, 0.3962, 0.7715], ["Ta", "1a", 0.674, 0.1134, 0.1471], ["Ta", "1a", 0.8082, 0.5849, 0.959], ["Ta", "1a", 0.8375, 0.9521, 0.6503], ["Ta", "1a", 0.9941, 0.4512, 0.4861], ["S", "1a", 0.004, 0.2484, 0.0479], ["S", "1a", 0.071, 0.7131, 0.3112], ["S", "1a", 0.0779, 0.3857, 0.3385], ["S", "1a", 0.1146, 0.9682, 0.4746], ["S", "1a", 0.1212, 0.5705, 0.6052], ["S", "1a", 0.1462, 0.343, 0.8198], ["S", "1a", 0.1608, 0.85, 0.0857], ["S", "1a", 0.1893, 0.856, 0.7645], ["S", "1a", 0.1908, 0.1034, 0.2695], ["S", "1a", 0.2371, 0.1087, 0.9617], ["S", "1a", 0.2425, 0.2475, 0.5417], ["S", "1a", 0.2685, 0.6211, 0.9034], ["S", "1a", 0.2922, 0.4017, 0.1088], ["S", "1a", 0.3257, 0.8906, 0.3434], ["S", "1a", 0.3266, 0.5862, 0.3864], ["S", "1a", 0.3859, 0.0155, 0.6196], ["S", "1a", 0.4166, 0.7078, 0.6775], ["S", "1a", 0.4559, 0.8989, 0.9485], ["S", "1a", 0.4553, 0.3226, 0.8339], ["S", "1a", 0.4622, 0.1613, 0.3938], ["S", "1a", 0.4729, 0.6762, 0.1582], ["S", "1a", 0.5259, 0.1972, 0.0855], ["S", "1a", 0.5401, 0.4566, 0.608], ["S", "1a", 0.556, 0.4433, 0.3027], ["S", "1a", 0.6, 0.59, 0.8854], ["S", "1a", 0.6108, 0.9646, 0.2301], ["S", "1a", 0.6222, 0.7341, 0.4459], ["S", "1a", 0.6652, 0.9299, 0.7092], ["S", "1a", 0.6734, 0.2312, 0.6936], ["S", "1a", 0.733, 0.3788, 0.9629], ["S", "1a", 0.7484, 0.0477, 0.9941], ["S", "1a", 0.7638, 0.624, 0.1426], ["S", "1a", 0.7932, 0.2327, 0.2745], ["S", "1a", 0.8109, 0.5091, 0.7535], ["S", "1a", 0.8088, 0.011, 0.4791], ["S", "1a", 0.8422, 0.5265, 0.4177], ["S", "1a", 0.8482, 0.768, 0.916], ["S", "1a", 0.8972, 0.781, 0.6241], ["S", "1a", 0.9278, 0.3048, 0.5686], ["S", "1a", 0.9348, 0.9367, 0.2211], ["S", "1a", 0.9611, 0.0691, 0.7696], ["S", "1a", 0.9914, 0.5457, 1.0024]], "relaxed_in": "r²SCAN+rVV10", "starting_structure": "a calculated one from the Materials Project"}, "ground_state": {"method": "r²SCAN+rVV10", "program": "dft", "energy_above_hull_meV_per_atom": 0, "magnetic_order": "none"}, "notes_on_the_results": {"notes": ["Electrons: 5.61 mₑ at 5° from [111], 23.1 at 10° from [01−1] and 67 at 21° from [10−1], with a harmonic mean of 12.7. Their density-of-states mass, with all bands and valleys, is 7.13 mₑ. At the edge's own wavevector, the next band lies 0.04 eV higher. Among the states within 0.1 eV of the edge, that vertical distance falls to about 0.01 eV.", "Holes: 12.4 mₑ at 9° from [1−10], 29.1 at 23° from [11−1] and 78 at 10° from [111], with a harmonic mean of 23.5. Their density-of-states mass, with all bands and valleys, is 6.12 mₑ. At the edge's own wavevector, the next band lies 0.09 eV lower. Among the states within 0.1 eV of the edge, that vertical distance falls to about 0.06 eV.", "The remaining notes are on the crystal's structure and ground state.", "Learned potentials relaxed some other structures of this formula and put them higher, and DFT didn't calculate them, so one may still be lower."], "on_the_method": {"known_error": "We have no test on bands as narrow as its electrons' and holes', whose masses depend strongly on the functional, and whose real carriers often hop as small polarons."}}, "run_times": {"this_property": ["r²SCAN+rVV10 single point with band energies, 4 runs (69 atoms, 8 k-points): from 37 s (bands at 19 k-points) to 30 min (bands at 320 k-points) on 16 vCPUs, summing to 60 min.", "BoltzTraP2, band interpolation and Boltzmann transport (69 atoms, 21 bands, 137 irreducible k-points): 4 s on 4 vCPUs (AMD EPYC).", "Together these used 16 vCPU-hours."]}}